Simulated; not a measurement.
{"formula": "Y2ScAu", "space_group": "Imm2", "property": "optical response and colour of a metal", "method": {"name": "r²SCAN", "program": "dft", "known_error": "In our tests on 21 metals, its reflectance near 633 nm missed the measured one by 4 percentage points in the median, but by 19 to 28 in copper, TiN and AuAl₂, and in an earlier test by 38 in VN."}, "notes": ["The spectrum is that of independent particles, without local fields or spin–orbit coupling. The free electrons' damping isn't calculated, but taken as 0.1 eV. The transitions between bands are smeared by 0.1 eV, and their lifetimes, which would smooth peaks and dips, are left out.", "A reflectance is a flat surface's at normal incidence, and the colour is that of its mirror reflection in daylight. They and ε are means over polarisations. The film is free-standing and has that mean ε, and the sunlight is AM1.5G. The sphere is far smaller than the wavelength, and a value for a range is a mean over photon energy. The dip is the lowest clear local minimum from 390 to 750 nm, and its place is only rough.", "r²SCAN puts the filled d bands of Au too high, so any transitions from them begin too low, in a true metal by some tenths of an eV.", "The lowest plasmon is taken as the first energy at which ε₁ rises through zero with an ε₂ under 2, or under 5 if that zero is sharp. The strongest peak of energy loss can lie far higher. Over 8 eV ε₁ often grazes zero, so the plasmon can be many eV wide, and another zero could have counted. Its energy hasn't been tested against measurement."], "values": {"unscreened_plasma_energy_of_free_electrons_eV": 3.25, "least_unscreened_plasma_energy_over_polarisations_eV": 2.84, "polarisation_of_plasmon_and_onset": "along a", "lowest_plasmon_eV": 12.36, "interband_onset_eV": null, "reflectance_percent": {"450 nm": 50, "550 nm": 51, "633 nm": 48, "650 nm": 51}, "permittivity_at_633_nm": {"ε1": -1.8, "ε2": 12}, "dip_in_reflectance": {"wavelength_nm": 600, "reflectance_percent": 46}, "interband_ε2": {"0.5 eV": 71, "0.75 eV": 47, "1 eV": 30, "1.25 eV": 20, "1.5 eV": 19, "2 eV": 12, "3 eV": 8.0, "5 eV": 5.0}, "plasmonic_quality_−ε1/ε2_at_633_nm": 0.15, "colour_CIELAB": {"L*": 76, "a*": -3, "b*": 0, "C*": 3}, "sunlight_absorbed_by_an_opaque_piece_percent": 43, "daylight_through_a_10_nm_film_percent": 32, "width_of_hyperbolic_range_eV": 0.0, "absorption_of_a_small_sphere_in_water_um2_per_um3": {"400 to 700 nm": 24, "700 to 1350 nm": 7.0}, "mean_interband_ε2_from_800_to_2500_nm": 35}, "structure": {"cell": {"a": 3.623, "b": 5.174, "c": 11.095}, "sites": [["Y", "2a", 0, 0, 0], ["Y", "2b", 0, 0.5, 0.2091], ["Sc", "2a", 0, 0, 0.4131], ["Au", "2b", 0, 0.5, 0.7215]], "relaxed_in": "r²SCAN", "starting_structure": "a calculated one from the Alexandria database"}, "ground_state": {"method": "r²SCAN", "program": "dft", "energy_above_hull_meV_per_atom": 107, "magnetic_order": "none"}, "notes_on_the_results": {"notes": ["The free electrons' plasma energy is 3.25 eV (3.8 along a, 2.8 along b and 3.0 along c). The plasmon is given for light polarised along a, where the crystal conducts best. That polarisation's ε₁ first rises through zero at 1.99 eV, but with an ε₂ of 12 that is too damped to count as a plasmon. The lowest zero that is sharp, or has little loss, is the plasmon at 12.36 eV.", "Up to 8 eV, the mean ε₂ of the transitions between bands has a local peak of 6.6 at 6.4 eV. For light polarised along a, the ε₂ of the transitions between bands is already over 1 at 0.3 eV, the lowest energy that is looked at, so no onset is given. A clear window, in which it stays under 1 just above the plasmon, is looked for only where the plasmon lies under 5 eV.", "At 633 nm, depending on the polarisation, it reflects 45% along a, 52% along b and 48% along c, a contrast of 7 points.", "The absorption of a small sphere of it in water has no strong, clear peak between 0.5 and 5 eV, but rises to 64 μm² per μm³ by 5 eV. The sphere's plasmon needs ε₁ near −3.5 and a small ε₂.", "From 3.20 eV to 3.92 eV, ε₁ is negative for one polarisation and positive for another, and that is the widest of several such stretches. But to count as hyperbolic it has to be larger in size than ε₂ in both, and no such range is 0.05 eV wide. Within that stretch it comes nearest at 3.36 eV, where ε is 1.4 + 6.6i along a, −0.70 + 8.7i along b and −2.0 + 5.8i along c."]}, "run_times": {"this_property": ["r²SCAN single point with independent-particle optics (4 atoms, 560 k-points, 140-point k-mesh for the optics, 72 bands, k·p interpolation between the k-points): 68 s on 4 vCPUs (Intel Xeon)."]}}